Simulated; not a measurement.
{"formula": "Ta4Ni2C", "space_group": "Fd-3m", "property": "Raman spectrum", "method": {"name": "harmonic modes at Γ, from force constants by perturbation theory in r²SCAN", "program": "The DFT code, with our own scripts for the modes and their symmetries", "known_error": "In our tests on 8 metals, half of 23 measured Raman lines were met within 2.1%, but three were 13 to 15% off."}, "notes": ["The lines' areas aren't calculated.", "The k-points can move a metal's low modes far: in our tests a denser mesh raised one by half in one metal, and made a large imaginary one real in another.", "The values leave out spin–orbit coupling."], "caution": "Some of these results are doubtful; see the notes after them.", "structure": {"origin_choice": 2, "cell": {"a": 11.615}, "sites": [["Ta", "16c", 0, 0, 0], ["Ta", "48f", 0.4418, 0.125, 0.125], ["Ni", "32e", 0.2051, 0.2051, 0.2051], ["C", "16d", 0.5, 0.5, 0.5]], "relaxed_in": "r²SCAN", "starting_structure": "a calculated one from the Materials Project"}, "values": {"lines_allowed_by_symmetry": 9, "strongest_line_cm-1": null, "strongest_line_percent_of_area": null, "strongest_line_efficiency_1e-9_per_cm_per_sr": null, "total_efficiency_1e-9_per_cm_per_sr": null, "lines": [{"frequency_cm-1": 97, "symmetry": "T2g", "kinetic_energy_and_motion": "Ta 89%"}, {"frequency_cm-1": 103, "symmetry": "Eg", "kinetic_energy_and_motion": "Ta 100%"}, {"frequency_cm-1": 128, "symmetry": "T2g", "kinetic_energy_and_motion": "Ta 66%, Ni 34%"}, {"frequency_cm-1": 157, "symmetry": "A1g", "kinetic_energy_and_motion": "Ta 99%"}, {"frequency_cm-1": 197, "symmetry": "T2g", "kinetic_energy_and_motion": "Ni 61%, Ta 39%"}, {"frequency_cm-1": 206, "symmetry": "T2g", "kinetic_energy_and_motion": "Ta 91%"}, {"frequency_cm-1": 213, "symmetry": "T2g", "kinetic_energy_and_motion": "Ni 85%, Ta 15%"}, {"frequency_cm-1": 217, "symmetry": "Eg", "kinetic_energy_and_motion": "Ni 100%"}, {"frequency_cm-1": 225, "symmetry": "A1g", "kinetic_energy_and_motion": "Ni 99%"}], "optical_modes_by_where_symmetry_allows_them": {"Raman": "2A1g + 2Eg + 5T2g", "infrared": "8T1u", "neither Raman nor infrared": "4A2u + 4Eu + 3T1g + 5T2u"}}, "ground_state": {"method": "r²SCAN", "program": "dft", "energy_above_hull_meV_per_atom": 0, "magnetic_order": "none"}, "notes_on_the_results": {"notes": ["In r²SCAN the crystal has no gap, so any laser would be in resonance.", "A separate calculation of its harmonic spectrum, by frozen waves, found no imaginary mode at its own wavevectors."]}, "run_times": {"this_property": ["r²SCAN DFPT Γ-point phonons with their ground state (28 atoms, 6×6×6 k-mesh): 1.9 h on 16 vCPUs (Intel Xeon)."]}}